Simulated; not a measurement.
{"formula": "Sr4Pd3Sn", "space_group": "Pmm2", "property": "Mössbauer parameters", "of": {"nucleus": "119Sn"}, "method": {"name": "r²SCAN", "program": "dft", "known_error": "In our tests its isomer shifts missed 27 measured ones by 0.12 mm/s on average, and its splittings were typically a quarter off, and too large for tin(II)."}, "notes": ["The parameters are for atoms at rest. Velocities are for the γ ray of 23.87 keV. The splitting has the sign of eQVzz, for the excited level's tabulated quadrupole moment Q of −132 mb (Stone, IAEA, INDC(NDS)-0833, 2021).", "The isomer shift is against CaSnO₃ or SnO₂, from the density at the nucleus by a straight line that is fitted to the measured shifts of 27 sites. How well it ranks similar crystals hasn't been tested.", "Spin–orbit coupling is left out, which can move the gradients at and beside Sn. In our tests it moved some heavy elements' by next to nothing, and Bi's in Bi₂Se₃ by over half.", "Where the asymmetry is near 1, the signs and Vzz's axis say little."], "structure": {"cell": {"a": 4.407, "b": 4.727, "c": 11.391}, "sites": [["Sr", "1a", 0, 0, 0], ["Sr", "1b", 0, 0.5, 0.3034], ["Sr", "1c", 0.5, 0, 0.5145], ["Sr", "1d", 0.5, 0.5, 0.7758], ["Pd", "1a", 0, 0, 0.7125], ["Pd", "1b", 0, 0.5, 0.5782], ["Pd", "1c", 0.5, 0, 0.2042], ["Sn", "1d", 0.5, 0.5, 0.09]], "relaxed_in": "r²SCAN", "starting_structure": "a calculated one from the Alexandria database"}, "values": {"sites": {"Sn": {"isomer_shift_mm_per_s": 1.98, "quadrupole_splitting_mm_per_s": -0.75, "Vzz_1e21_V_per_m2": 8.16, "asymmetry": 0.82, "Vzz_axis": "along a"}}}, "ground_state": {"method": "r²SCAN", "program": "dft", "energy_above_hull_meV_per_atom": 78, "magnetic_order": "none"}, "notes_on_the_results": {"notes": ["By Löwdin's projections, Sn's valence shell holds 1.33 s and 3.08 p electrons, of which the p orbital along the axis of Vzz holds 0.99 electrons, and the two across it 1.04 each on average. These counts move charge from anions to cations, so they compare only between sites with like neighbours, and to about 0.03 electron. In our tests an imbalance of under 0.2 electron followed the gradient poorly. In a few test crystals an s electron was worth about +3.6 mm/s of shift, and a p electron −0.4."]}, "run_times": {"this_property": ["r²SCAN single point with electric field gradients, 2 runs (8 atoms): 25 s (792 k-points) and 35 s (1,560 k-points) on 16 vCPUs (AMD EPYC).", "r²SCAN single point (8 atoms, 384 k-points): 53 s on 4 vCPUs (AMD EPYC).", "Together these used 20 vCPU-minutes."]}}